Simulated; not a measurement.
{"formula": "Fr3Mn2Br7", "space_group": "I4/mmm", "property": "altermagnetism and spin splitting", "method": {"name": "r²SCAN+U+rVV10 (U = 1.7 eV on Mn)", "program": "dft", "known_error": "Its classing of a given order agreed with a second analysis for all 137 antiferromagnets in our tests, so it is as sure as the calculated order and structure."}, "notes": ["The values leave out spin–orbit coupling.", "The remaining notes are on the crystal's structure and ground state.", "Nearly all the compounds of Fr from which the hull is built are copies of like elements' compounds, so a missing competing phase is likelier than usual.", "In our tests on five chlorides and bromides, the gap in r²SCAN with a U was up to 1.5 eV too narrow.", "r²SCAN+U+rVV10 can choose the wrong magnetic order, or give one to a crystal that really has none."], "values": {"is_altermagnet": false, "largest_spin_moment_within_a_sphere_μB": 4.53}, "structure": {"cell": {"a": 5.416, "c": 28.602}, "sites": [["Fr", "2a", 0, 0, 0], ["Fr", "4e", 0, 0, 0.1826], ["Mn", "4e", 0, 0, 0.4042], ["Br", "2b", 0, 0, 0.5], ["Br", "4e", 0, 0, 0.3113], ["Br", "8g", 0, 0.5, 0.0932]], "relaxed_in": "r²SCAN+U+rVV10 (U = 1.7 eV on Mn)", "starting_structure": "a guess, made by putting other elements into another crystal's structure, with its cell estimated from like compounds, by learned potentials and a fit to DFT's volumes"}, "ground_state": {"method": "r²SCAN+U+rVV10", "program": "dft", "energy_above_hull_meV_per_atom": 20, "magnetic_order": "antiferromagnetic"}, "notes_on_the_results": {"notes": ["In the calculated order, spins are opposed in all of the Mn–Mn pairs at 5.42 Å and in all at 5.48 Å. The real crystal's pattern can be another.", "It isn't an altermagnet, since a translation takes one spin's atoms to the other's, which makes the two spins' bands the same at every k-point. None of the orders that were searched is one."]}}